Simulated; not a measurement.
{"what": "The passage of one Ag atom through monolayer 1H-TaS₂ with one S vacancy in the upper face.", "series": ["Metals through monolayer 1H-TaS₂ with one S vacancy in the upper face (the metal changes)", "Ag through openings in monolayer 1H-TaS₂ (the opening changes)", "Ag through sheets with one chalcogen vacancy in the upper face (the sheet changes)"], "method": "Plane-wave PAW DFT in our DFT code, with a smooth cutoff about 420 eV, Gaussian smearing of 0.1 eV, a dipole correction and a search for lower electronic states at each minimum and top. Structures, and every value that names no other method, are from rev-vdW-DF2 on a shifted 2×2 k-mesh, at its own lattice constant. The values of r²SCAN+rVV10, RPBE are single points at those structures, and not their own minima or saddles. RPBE has no dispersion. In our tests r²SCAN+rVV10 made cells of this sheet magnetic with no guest, which is probably false and makes that method's values noisy. Each value under energies includes the change that rev-vdW-DF2 gave on a shifted 4×4 k-mesh. The periodic cell is neutral, with one guest, and the sheet free-standing, with no substrate, metal film or field. Energies are static, with no zero-point or thermal terms, and with collinear spin and no spin–orbit coupling.", "search": "The learned potential PET-MAD-S 1.6 proposed the structures: it dropped the atom on up to ten spots of each face (or of one, where they're alike) and put it at 16 random places in the sheet, all within 2.5 Å of the defect's middle, and relaxed 14 ways through, of which 2 had their minima relaxed in DFT. The minima and tops given here were then relaxed in rev-vdW-DF2, with every atom free and the cell fixed, the tops by a climbing elastic band. The atom was also dropped into the widest channel in rev-vdW-DF2 itself. The path is the lowest over all those hops, which may be joined through copies by symmetry. Hops that looked far lower than the highest weren't climbed. No path was tried on which the atom stays behind in place of one of the sheet's, so a lower route may exist.", "lab_check": "The barriers are unchecked, as we found no measured one for a metal's passage through a known opening. Against related measurements, mostly on supported sheets or bulk crystals, r²SCAN+rVV10 missed two of our marks. Taking a top under the free atom's energy plus 0.3 eV as passable, it gave 4 of 5 reported outcomes (3 of them inferred with DFT's help), but not the only one that was blocked, Au at bilayer silica. For K on graphene it gave a binding 46% (0.46 eV) stronger, and a height just over 7% lower, than those on graphite, against marks of 25% and 7%. It met our marks on 6 bond lengths in graphene's holes (1.2% off on average; 4 are EXAFS fits of N-doped carbon powders) and on adatoms' sites and magnetism (5 of 6 right, but not Co's site).", "known_errors": "The search can miss a lower path or minimum. A second one, with other random starts and twice the effort, moved 5 of 58 random cases' barriers by over 0.1 eV: one down by 0.4 eV (53%), and four up by 8 to 14%. Another learned potential led DFT to a barrier over 0.1 eV lower in 2 of 27 (by 4 to 5%), and to such a deeper minimum in 1 of 28 (by 7% of its binding). Cells about twice as large moved 10 barriers by 0.05 eV on average (1.5% of their mean, but 45% of the smallest), and their binding energies by up to 7%, though the cases that depend most on the k-mesh weren't among them. In 4 cases VASP, on the same structures, differed by up to 0.02 eV in the barrier (at most 8%) and up to 0.13 eV in the binding energy (29% of that one).", "definitions": "A minimum counts if the guest has pulled none of the sheet's atoms from its place and lies within 3.3 Å of the defect's axis, or else only where no other was found. A landing is the lowest such one that an atom dropped from that side relaxed into, which can lie within the sheet, or at which the proposed paths stopped at over 2.1 Å from the middle on that side, if the way from there has the same top. A barrier is the path's top over that landing, so it leaves out the energy to get away again afterwards. The binding energy is the free atom's and the empty sheet's, less that of the deepest minimum that counts, which needn't lie on the path. A height is over the sheet's middle plane, as that lies about the atom. The solid metal is fcc Ag.", "empty_sheet": {"cell": "Ta16S31", "unstrained_lattice_constant_A": 3.325, "faces_are_alike": false, "widest_straight_channel_radius_to_the_nuclei_A": 1.9, "cell_moment_muB": {"rev-vdW-DF2": 0.0, "r²SCAN+rVV10": 0.07, "RPBE": 0.0}, "work_function_of_the_upper_face_eV": 5.92, "about": "This is the lowest form that was found from starts near the plain cut. One whose atoms have hopped to other sites could be lower.", "largest_move_as_the_opening_relaxed_A": 0.66}, "free_atom_moment_muB": {"rev-vdW-DF2": 1.0, "r²SCAN+rVV10": 1.0, "RPBE": 1.0}, "outcome": "On the way from below the atom meets a trap, out of which it has to climb about 3.9 eV in rev-vdW-DF2, more than the barrier from that side.", "energies": {"barrier_from_above_eV": {"rev-vdW-DF2": 3.85, "r²SCAN+rVV10": 3.84, "RPBE": 3.68}, "barrier_from_below_eV": {"rev-vdW-DF2": 2.85, "r²SCAN+rVV10": 2.93, "RPBE": 2.83}, "binding_energy_eV": {"rev-vdW-DF2": 2.55, "r²SCAN+rVV10": 2.74, "RPBE": 1.79}, "top_over_the_free_atom_eV": {"rev-vdW-DF2": 1.3, "r²SCAN+rVV10": 1.1, "RPBE": 1.89}, "deepest_minimum_over_the_solid_metal_eV": {"rev-vdW-DF2": 0.21}, "top_over_the_solid_metal_eV": {"rev-vdW-DF2": 4.06}, "deepest_minimum_over_an_adatom_on_the_perfect_sheet_eV": {"rev-vdW-DF2": -0.53, "r²SCAN+rVV10": -0.67, "RPBE": -0.43}, "top_over_an_adatom_on_the_perfect_sheet_eV": {"rev-vdW-DF2": 3.33, "r²SCAN+rVV10": 3.17, "RPBE": 3.24}}, "rates": {"about": "log₁₀ of the passages a second of an atom at the upper landing, by Arrhenius's law with an assumed, and not calculated, attempt frequency of 10¹³ per second. It leaves out getting away on the far side, and the atom's leaving by easier ways.", "at_100_C": {"rev-vdW-DF2": -39.0, "r²SCAN+rVV10": -38.9, "RPBE": -36.7, "spread_in_decades": 2.3}, "at_400_C": {"rev-vdW-DF2": -15.8, "r²SCAN+rVV10": -15.7, "RPBE": -14.6, "spread_in_decades": 1.3}}, "landing_from_above": {"height_A": 1.9, "nearest_neighbours_A": {"Ta": [2.86, 2.86, 2.86]}, "guest_hirshfeld_moment_muB": 0.0, "guest_bader_charge_e": -0.11, "largest_move_of_a_sheet_atom_A": 0.54, "cell_moment_muB": {"rev-vdW-DF2": 0.0, "r²SCAN+rVV10": 0.06, "RPBE": 0.0}, "work_function_of_the_upper_face_eV": 5.8}, "landing_from_below": {"height_A": -3.08, "nearest_neighbours_A": {"S": [2.54, 2.54], "Ta": [2.98]}, "guest_hirshfeld_moment_muB": 0.0, "guest_bader_charge_e": 0.46, "largest_move_of_a_sheet_atom_A": 0.11, "cell_moment_muB": {"rev-vdW-DF2": 0.0, "r²SCAN+rVV10": 0.7, "RPBE": 0.0}, "work_function_of_the_upper_face_eV": 5.88}, "top_of_the_path": {"nearest_neighbours_A": {"S": [2.4, 2.45, 2.48, 2.56], "Ta": [2.86, 2.93, 2.95]}, "guest_hirshfeld_moment_muB": 0.0, "guest_bader_charge_e": 0.15, "sheet_bonds_opened": ["S–Ta from 2.38 to 4.09 Å", "S–Ta from 2.42 to 4.76 Å", "S–Ta from 2.49 to 3.53 Å", "S–Ta from 2.49 to 4.12 Å", "S–Ta from 2.49 to 4.81 Å"], "sheet_bonds_made": ["S–Ta from 5.08 to 2.68 Å", "S–Ta from 3.89 to 2.48 Å"], "largest_move_of_a_sheet_atom_A": 2.57, "cell_moment_muB": {"rev-vdW-DF2": 0.0, "r²SCAN+rVV10": 0.0, "RPBE": 0.0}, "work_function_of_the_upper_face_eV": 5.64, "energy_of_bending_the_sheet_alone_eV": 4.35}, "path": {"about": "From above to below, in rev-vdW-DF2, without the finer mesh. Energies count from the landing from above, and the images' include the smearing's entropy.", "steps": [{"minimum_eV": 0.0, "height_A": 1.9, "nearest_neighbours_A": {"Ta": [2.86, 2.86, 2.86]}}, {"hop": "climbed", "top_eV": 3.89, "images_height_A": [1.9, 1.77, 1.54, 1.47, 0.97, 0.25, -0.05, -1.08, -1.28], "images_eV": [0.0, 1.02, 2.05, 2.29, 2.79, 3.48, 3.9, 3.72, 3.58], "images_cell_moment_muB": [0, 0, 0, 0, 0, 0, 0, 0, 0]}, {"minimum_eV": 3.56, "height_A": -1.28, "nearest_neighbours_A": {"S": [2.37, 2.55], "Ta": [2.92, 2.99, 3.12]}}, {"hop": "climbed", "top_eV": 3.8, "images_height_A": [-1.28, -1.48, -1.61, -1.38, -1.37, -1.41, -1.74, -2.0, -2.32], "images_eV": [3.58, 3.67, 3.82, 3.74, 3.49, 3.29, 2.98, 2.55, 2.18], "images_cell_moment_muB": [0, 0, 0, 0, 0, 0, 0, 0, 0]}, {"minimum_eV": 2.16, "height_A": -2.32, "nearest_neighbours_A": {"S": [2.54, 2.63], "Ta": [3.07, 3.15]}}, {"hop": "climbed", "top_eV": 2.17, "images_height_A": [-2.32, -2.31, -2.32, -2.31, -2.29, -2.26, -2.18, -2.07, -1.97], "images_eV": [2.18, 2.18, 2.04, 1.62, 1.15, 0.71, 0.36, 0.1, 0.0], "images_cell_moment_muB": [0, 0, 0, 0, 0, 0, 0, 0, 0]}, {"minimum_eV": 0.0, "height_A": -1.97, "nearest_neighbours_A": {"Ta": [2.86, 2.86, 2.86]}}, {"hop": "not climbed, as it looked far lower than the highest"}, {"minimum_eV": 1.0, "height_A": -3.08, "nearest_neighbours_A": {"S": [2.54, 2.54], "Ta": [2.98]}}], "crosses_this_far_from_the_axis_A": 2.3, "higher_paths_tops_eV": [4.41]}, "structures": {"about": "Cartesian positions in Å, from rev-vdW-DF2, of the guest and of 24 of the sheet's atoms about its way.", "cell": [[13.302, 0.0, 0.0], [-6.651, 11.52, 0.0], [0.0, 0.0, 17.0]], "empty": ["Ta -1.92 1.11 -0.05", "S 0.00 0.00 -0.91", "Ta -3.37 3.79 0.00", "S -1.64 2.89 1.57", "S -1.68 2.93 -1.62", "Ta 0.00 -2.22 -0.06", "S 1.67 -2.86 1.57", "S 1.70 -2.92 -1.63", "Ta 1.93 1.11 -0.06", "S 3.31 -0.02 1.57", "S 3.38 -0.01 -1.63", "Ta 0.00 3.83 -0.02", "S 1.64 2.88 1.57", "S 1.68 2.93 -1.63", "S 0.00 5.74 1.56", "S 0.00 5.75 -1.57", "Ta -4.97 1.02 0.00", "S -3.32 -0.02 1.57", "S -3.37 -0.01 -1.62", "S -5.01 2.89 1.59", "S -5.02 2.90 -1.59", "Ta -3.32 -1.92 -0.02", "S -1.67 -2.86 1.57", "S -1.70 -2.92 -1.63"], "landing_from_above": ["Ag 0.00 0.00 1.94", "Ta -1.75 1.01 -0.08", "S 0.00 0.00 -1.44", "Ta -3.33 3.79 0.02", "S -1.62 2.85 1.56", "S -1.66 2.91 -1.60", "Ta 0.00 -2.02 -0.07", "S 1.66 -2.83 1.56", "S 1.69 -2.89 -1.60", "Ta 1.76 1.02 -0.07", "S 3.29 -0.02 1.57", "S 3.35 -0.02 -1.60", "Ta 0.00 3.84 -0.01", "S 1.62 2.85 1.56", "S 1.66 2.91 -1.60", "S 0.00 5.74 1.58", "S 0.00 5.76 -1.57", "Ta -4.95 0.99 0.01", "S -3.29 -0.02 1.56", "S -3.35 -0.02 -1.60", "S -4.99 2.88 1.60", "S -5.00 2.89 -1.56", "Ta -3.32 -1.92 -0.01", "S -1.66 -2.84 1.56", "S -1.69 -2.89 -1.60"], "landing_from_below": ["Ag -1.58 0.92 -3.05", "Ta -1.91 1.10 -0.09", "S 0.03 -0.01 -0.92", "Ta -3.38 3.80 -0.03", "S -1.65 2.87 1.52", "S -1.67 3.03 -1.65", "Ta 0.01 -2.22 -0.01", "S 1.69 -2.88 1.60", "S 1.70 -2.90 -1.60", "Ta 1.93 1.10 -0.01", "S 3.33 -0.02 1.60", "S 3.36 -0.02 -1.60", "Ta 0.02 3.84 -0.03", "S 1.64 2.88 1.59", "S 1.68 2.91 -1.62", "S 0.00 5.73 1.56", "S 0.02 5.76 -1.57", "Ta -4.98 1.03 -0.03", "S -3.31 -0.01 1.52", "S -3.46 -0.07 -1.65", "S -5.01 2.89 1.57", "S -5.03 2.90 -1.62", "Ta -3.31 -1.94 -0.03", "S -1.68 -2.86 1.59", "S -1.68 -2.91 -1.62"], "top_of_the_path": ["Ag -1.50 1.78 -0.23", "Ta -3.81 0.83 -1.76", "S 0.11 0.03 -0.92", "Ta -3.30 4.06 0.34", "S -1.57 3.06 1.80", "S -2.20 2.31 -2.52", "Ta 0.14 -2.20 -0.24", "S 1.66 -2.76 1.55", "S 1.88 -2.99 -1.65", "Ta 1.96 1.11 0.05", "S 3.34 -0.01 1.68", "S 3.51 0.08 -1.51", "Ta 0.15 4.04 0.37", "S 1.74 2.84 1.79", "S 1.66 3.00 -1.39", "S 0.13 5.95 1.78", "S -0.01 5.66 -1.42", "Ta -5.31 1.27 0.77", "S -3.25 0.05 0.45", "S -3.37 -1.02 -2.98", "S -4.91 3.15 2.09", "S -4.97 2.93 -1.13", "Ta -3.31 -2.16 -0.67", "S -1.68 -2.66 1.25", "S -1.44 -3.13 -1.87"]}, "run_times": ["relaxation with rev-vdW-DF2 in our DFT code (3 atoms): 9 s on 8 vCPUs (AMD EPYC).", "starting structures, relaxed by the learned potential PET-MAD-S 1.6 (47 atoms): 53 s on 4 vCPUs (AMD EPYC).", "rev-vdW-DF2 relaxations in our DFT code, with searches for lower electronic states, 24 runs (47 to 48 atoms): 70 to 522 s each on 16 vCPUs (AMD EPYC, Intel Xeon).", "a search for resting places and paths, by the learned potential PET-MAD-S 1.6 (48 atoms): 996 s on 8 vCPUs (AMD EPYC).", "rev-vdW-DF2 climbing elastic band in our DFT code, with a search for lower electronic states at its top, 4 runs (48 atoms): 431 to 615 s each on 16 vCPUs (AMD EPYC).", "single points in our DFT code, with searches for lower electronic states, by rev-vdW-DF2, r²SCAN+rVV10, RPBE, 5 runs (1 to 48 atoms): 47 to 2,857 s each on 16 vCPUs (AMD EPYC, Intel Xeon).", "single points in our DFT code, with searches for lower electronic states, by rev-vdW-DF2 (47 atoms): 141 s on 16 vCPUs (Intel Xeon).", "rev-vdW-DF2 relaxation of the solid metal in our DFT code (1 atoms): 14 s on 8 vCPUs (AMD EPYC)."]}